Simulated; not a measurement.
{"formula": "CaZnHf2N4", "space_group": "Cmcm", "property": "refractive index and optical absorption", "method": {"name": "r²SCAN by independent particles, moved to HSE06's gap, without excitons, local fields, phonons or spin–orbit coupling", "program": "dft", "known_error": "In our tests on 54 crystals with direct gaps over 1.2 eV, it missed the refractive index measured below the gap by 3% on average, while Abbe numbers were about a quarter too high, and absorption near the edge was often only half the measured."}, "notes": ["The onsets share the error of HSE06's gap. In our tests on 150 semiconductors to which it gave 1 to 4 eV, HSE06 missed the measured gap by 0.3 eV on average, and was up to about 1 eV too narrow in ionic ones.", "Coordinates of k are in the reciprocal axes of the conventional cell."], "caution": "Some of these results are doubtful; see the notes after them.", "values": {"refractive_index_at_long_wavelengths": 2.69, "electronic_permittivity": 7.24, "refractive_index_at_589_nm": 3.0, "refractive_index_at_589_nm_by_polarisation": {"along a": 3.17, "along b": 3.02, "along c": 2.78}, "birefringence_at_long_wavelengths": 0.141, "birefringence_at_589_nm": 0.392, "abbe_number": null, "onset_of_direct_absorption_at_1_per_μm_eV": 2.15, "onset_above_band_gap_eV": 0.56, "onset_of_direct_absorption_at_10_per_μm_eV": 3.0, "direct_absorption_at_589_nm_per_μm": 0.69, "efficiency_of_an_ideal_solar_cell_0.5_μm_thick_by_direct_absorption_percent": 14.9}, "structure": {"cell": {"a": 3.261, "b": 10.864, "c": 11.288}, "sites": [["Ca", "4c", 0, 0.1016, 0.25], ["Zn", "4c", 0, 0.8375, 0.25], ["Hf", "8f", 0, 0.3669, 0.0507], ["N", "4a", 0, 0, 0], ["N", "4c", 0, 0.4402, 0.25], ["N", "8f", 0, 0.2608, 0.6049]], "relaxed_in": "r²SCAN", "starting_structure": "a calculated one from the Alexandria database"}, "ground_state": {"method": "r²SCAN", "program": "dft", "energy_above_hull_meV_per_atom": 57, "magnetic_order": "none"}, "notes_on_the_results": {"notes": ["Every transition is moved up by 0.64 eV, which makes the least direct gap 1.90 eV, as in HSE06. The band gap in HSE06 is 1.59 eV, and without phonons nothing is absorbed between the two.", "The transition across r²SCAN's least direct gap, at a point near k = (0, 1, 0.17), is weak: its Kane energy 2|p|²/m is 0.02 eV, as a mean over polarisations (0.00 along a, 0.05 along b and 0.00 along c). The first transition at that point whose mean Kane energy is 1 eV or more lies 1.20 eV higher.", "Some polarisation reaches 1 per μm at 2.11 eV, and at 2.48 eV all of them do, a spread of 0.37 eV. By axis, it is first reached at 2.16 eV along a, 2.11 eV along b and 2.48 eV along c.", "Up to 9 eV, the mean ε₂, smoothed by 0.1 eV, has peaks of 3.2 at 3.2 eV, 12 at 5.1 eV and 7.0 at 7.5 eV.", "Light of 589 nm lies above the direct gap, so the index there is the real part of a complex one, which we haven't tested and which can change fast with the wavelength. The mean index rises by 0.1300 from 656 to 486 nm, for an Abbe number of 15.4, which doesn't count, since the crystal absorbs at or near those wavelengths.", "Sunlight (AM1.5G) offers 25.9 mA/cm² above the band gap of 1.59 eV, of which a film 500 nm thick on a mirror, with no reflection at its front, absorbs 12.7 by direct transitions. With only the radiative loss of a perfect absorber with that gap, a film's efficiency would be 14.9%. With so indirect a gap a real film also absorbs with a phonon's help, as silicon does, and could be far more efficient.", "The remaining notes are on the crystal's structure and ground state.", "At its size, the gap in r²SCAN is typically 20 to 40% too narrow, by our tests, and can be under half the real one."]}, "run_times": {"this_property": ["HSE06 single point with band energies (16 atoms, 96 k-points, bands at 1 k-point): 34 s on 16 vCPUs (AMD EPYC).", "r²SCAN single point with independent-particle optics (16 atoms, 192 k-points, 169 bands, k·p interpolation between the k-points): 2.0 min on 4 vCPUs (AMD EPYC).", "r²SCAN single point with independent-particle optics (16 atoms, 192 k-points, 1 k-point for the optics, 51 empty bands): 43 s on 4 vCPUs (AMD EPYC).", "Together these used 20 vCPU-minutes."]}}